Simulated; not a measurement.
{"material": "amorphous SiO₂/largely crystalline HfO₂ with an oxide layer of 75% Sm and 25% Al", "family": "dipole layers between amorphous silica and largely crystalline hafnia", "design": {"dopant": "Sm", "codopant": "Al", "share": 25}, "added_cations_1e14_per_cm2": {"Al": 1.81, "Sm": 5.44}, "method": "Learned potentials made this structure. NEP89 quenched the two films, and PET-MAD relaxed them, and then, with every mass set to 25 u, melted the middle of the stack at 5000 K, held it at 3200 K for 4.5 ps, cooled it to 1400 K in 9 ps and then to 100 K, and relaxed it. r²SCAN in our DFT code at 500 eV (PAW, Γ point, dipole correction) then relaxed it for up to 12 steps, towards 0.12 eV/Å. Atoms tagged 0 stayed where the potentials put them, and those tagged 2 moved as one body. The undoped stacks' and crystalline oxides' values were calculated beforehand in our DFT code, with the same PAW files. A threshold shift is the vacuum step of a blank, which is the same stack with a layer of HfO₂, less this stack's. The learned potential is poor for open 4f shells, so it melted Y in place of Sm, and only the DFT relaxation tells the two apart. There Sm is trivalent, with its 4f electrons held in the core, so their levels are left out of the gap.", "check_against_measurements": "This method missed its check: for six elements, differences between mean shifts were 0.32 V off, where 0.25 was allowed and predicting no change gives 0.44. That supports a large change's direction, and not its size. The other quantities are unchecked. Measured with Al alone, in other stacks: +40 mV for each 10¹⁴/cm² (Suarez-Segovia et al., IEEE Electron Device Letters), and +0.12 V for 0.56 nm of its oxide (Zheng et al., IEEE Transactions on Electron Devices, 2022). No measured shift was compared for Sm.", "limits": "There is no silicon channel, gate metal or fixed charge, and the layer was put at the interface by hand. The potentials have no explicit long-range electrostatics. PET-MAD's energies favour large dipoles more than r²SCAN's do, so it probably exaggerates differences between layers. The slab's free faces can set its gap. The melt's height is fixed by an assumed volume for each oxide, which the added thickness mostly repeats.", "note": "This is one small glass. Its step scatters from glass to glass by 0.6 to 1.2 V, depending on the layer, so only the mean of many is a prediction. A state's shares are as our DFT code divides it among the atoms, and another division would give other shares.", "caution": "Some of these results are doubtful; see the notes after them.", "zero_of_the_shifts": "The blank only adds HfO₂ to HfO₂, which should shift nothing, yet its vacuum step lies 0.26 ± 0.05 V from that of the stack with no layer, for an unknown cause. So the zero of these shifts is unsure by about that much, and those from the blank were mostly more negative than the measured ones.", "threshold_shift_of_all_cells_V": {"mean": -0.41, "standard_error": 0.08, "cells": 128, "mean_from_the_stack_with_no_layer": -0.145}, "r2SCAN": {"vacuum_step_hafnia_less_silica_eV": -1.74, "slab_gap_eV": 4.03, "highest_filled_state_shares": {"O": 0.95, "Si": 0.0, "Hf": 0.04, "Sm": 0.01, "Al": 0.0}, "lowest_empty_state_shares": {"O": 0.47, "Si": 0.01, "Hf": 0.16, "Sm": 0.35, "Al": 0.0}, "threshold_shift_V": 0.374, "largest_force_left_eV_per_angstrom": 0.247, "dopants": {"Al": {"effective_coordination_number": 4.35, "oxygen_bond_angstrom": 1.798, "share_of_its_oxygens_on_Si": 0.44, "share_of_its_oxygens_on_Hf": 0.44}, "Sm": {"effective_coordination_number": 5.36, "oxygen_bond_angstrom": 2.336, "share_of_its_oxygens_on_Si": 0.38, "share_of_its_oxygens_on_Hf": 0.62}}, "Si_O_Si_bridges": 42, "oxygens_on_one_Si": 12, "O_O_bonds": 0}, "structure_from_the_learned_potentials": {"cell_angstrom": [10.5, 10.5, 29.0], "elements": "O O O O O Si Si O Si Si Si Si O O O O O O Si O O O Si O Si Si O Si Si O O O O O O Si O O O O Si O O O O Si Si Si O O O Si Si Si O O O O O O O Si O O O Si O O Si Si O O Hf O O O Hf Hf O O O O Hf O O Hf O O Hf O Hf O O O Hf O O O O O Hf Hf O O O O O O O Hf O O O O O O O Hf Hf Hf Hf O O O O O Hf O O Hf Hf O O Hf Hf O O Hf Hf O Hf Hf O O O Sm O O O Sm O Sm O O O O O O O Sm Al Sm Al Sm", "tags": "00011101110100101100001110110011101000110001010010101100001001111000111112211211212111211122221112222112222221121112112221112222221211211211122111111111111111111111", "positions_angstrom": [[0.65, 7.372, 8.567], [7.923, 1.244, 8.796], [8.606, 9.774, 5.783], [9.541, 3.03, 9.971], [2.879, 10.464, 11.129], [7.547, 7.068, 9.955], [7.054, 9.508, 6.226], [4.733, 6.164, 13.286], [8.203, 2.795, 9.143], [6.988, 4.283, 11.473], [3.577, 5.791, 7.158], [8.545, 7.943, 14.044], [9.646, 9.429, 8.091], [1.666, 3.479, 5.231], [9.038, 7.68, 10.052], [0.365, 2.667, 7.329], [6.825, 0.29, 15.11], [3.373, 5.361, 11.213], [6.63, 6.561, 6.961], [2.725, 1.775, 6.852], [2.504, 6.864, 6.559], [7.392, 6.573, 8.406], [3.48, 2.467, 14.315], [0.842, 1.515, 11.082], [7.887, 0.303, 13.859], [6.426, 0.661, 8.533], [5.643, 0.509, 9.897], [9.157, 3.284, 13.574], [10.016, 9.482, 6.522], [9.395, 3.806, 5.458], [10.379, 3.39, 12.51], [7.906, 4.009, 12.789], [6.543, 8.248, 10.562], [0.58, 0.2, 6.34], [8.866, 9.556, 14.342], [1.262, 1.297, 7.342], [8.175, 3.65, 7.771], [7.003, 2.709, 5.532], [7.055, 3.245, 10.227], [7.287, 5.754, 10.886], [0.353, 3.848, 6.182], [1.536, 0.612, 8.771], [5.041, 6.431, 7.25], [5.481, 8.579, 13.143], [3.737, 4.37, 6.412], [4.202, 4.899, 12.518], [5.783, 1.675, 5.841], [3.136, 2.977, 5.847], [8.698, 1.688, 13.765], [4.432, 2.27, 5.114], [7.154, 2.809, 16.824], [7.929, 3.869, 6.185], [2.798, 4.51, 9.929], [1.485, 0.203, 10.356], [6.676, 9.743, 7.798], [6.801, 7.912, 6.056], [5.627, 1.62, 7.476], [6.175, 0.134, 5.399], [4.28, 7.966, 15.551], [0.434, 5.36, 6.799], [0.163, 8.031, 6.106], [10.214, 8.482, 9.291], [0.506, 9.385, 10.388], [7.2, 10.345, 12.436], [1.674, 9.283, 14.529], [0.928, 6.899, 7.012], [2.892, 5.455, 8.589], [7.207, 5.324, 6.074], [6.716, 8.79, 12.086], [0.292, 3.029, 10.977], [1.262, 4.155, 10.357], [5.366, 5.634, 15.675], [8.911, 10.284, 19.844], [1.538, 0.241, 21.873], [10.282, 8.346, 23.883], [3.129, 6.746, 20.334], [4.751, 5.879, 19.718], [3.285, 1.658, 22.357], [7.821, 4.447, 18.809], [4.336, 7.119, 18.038], [6.787, 0.288, 23.828], [2.023, 9.284, 17.78], [10.283, 6.906, 22.36], [10.146, 1.426, 20.179], [3.779, 9.635, 19.447], [8.335, 6.332, 19.252], [5.034, 8.021, 22.07], [0.3, 9.398, 19.767], [1.922, 0.1, 19.616], [3.337, 3.856, 13.456], [5.035, 9.494, 23.458], [8.546, 5.492, 21.874], [3.284, 0.288, 23.829], [8.531, 8.018, 22.072], [4.075, 9.052, 17.41], [4.603, 2.68, 15.506], [7.144, 6.65, 17.585], [6.781, 8.347, 23.886], [5.034, 2.772, 22.066], [6.786, 5.537, 23.829], [5.035, 4.244, 23.457], [1.415, 5.33, 19.774], [1.811, 1.449, 18.091], [10.287, 5.537, 23.833], [3.285, 5.539, 23.831], [3.285, 8.348, 23.884], [8.546, 0.241, 21.874], [1.537, 5.491, 21.874], [10.287, 0.286, 23.831], [6.597, 4.782, 17.049], [0.359, 3.991, 18.626], [8.535, 2.77, 22.071], [3.343, 1.541, 20.24], [10.31, 6.65, 20.128], [7.96, 7.832, 12.567], [1.534, 8.019, 22.073], [3.837, 0.044, 16.021], [3.535, 6.032, 16.52], [3.283, 6.909, 22.358], [6.782, 6.908, 22.36], [1.535, 9.494, 23.459], [4.838, 1.879, 18.212], [6.565, 6.713, 20.227], [9.556, 3.919, 15.008], [5.039, 0.245, 21.873], [10.287, 3.097, 23.881], [8.535, 9.492, 23.459], [6.783, 3.098, 23.882], [1.538, 2.769, 22.069], [1.537, 4.243, 23.458], [0.363, 7.942, 18.288], [3.287, 3.097, 23.883], [7.264, 7.596, 15.025], [3.165, 2.99, 18.268], [6.784, 1.66, 22.358], [9.683, 6.405, 17.563], [10.32, 8.809, 16.51], [8.538, 4.243, 23.458], [5.775, 1.402, 16.421], [7.043, 1.114, 20.146], [5.156, 0.575, 19.718], [10.286, 1.656, 22.357], [5.036, 5.494, 21.872], [2.566, 4.242, 16.806], [4.928, 4.594, 18.082], [8.999, 2.639, 18.654], [3.575, 3.126, 9.792], [9.886, 7.144, 14.349], [4.119, 1.318, 13.32], [4.371, 1.654, 11.035], [8.609, 8.449, 18.933], [0.397, 4.975, 16.425], [5.459, 3.966, 11.984], [1.742, 6.446, 18.154], [1.77, 6.586, 15.577], [3.15, 4.244, 19.786], [8.737, 0.488, 18.0], [2.077, 1.948, 14.918], [5.889, 10.006, 17.81], [7.873, 8.871, 16.917], [0.724, 7.954, 15.129], [1.43, 0.315, 16.122], [5.533, 7.128, 14.501], [3.681, 9.72, 13.835]]}, "structure_after_r2SCAN": {"cell_angstrom": [10.5, 10.5, 29.0], "elements": "O O O O O Si Si O Si Si Si Si O O O O O O Si O O O Si O Si Si O Si Si O O O O O O Si O O O O Si O O O O Si Si Si O O O Si Si Si O O O O O O O Si O O O Si O O Si Si O O Hf O O O Hf Hf O O O O Hf O O Hf O O Hf O Hf O O O Hf O O O O O Hf Hf O O O O O O O Hf O O O O O O O Hf Hf Hf Hf O O O O O Hf O O Hf Hf O O Hf Hf O O Hf Hf O Hf Hf O O O Sm O O O Sm O Sm O O O O O O O Sm Al Sm Al Sm", "tags": "00011101110100101100001110110011101000110001010010101100001001111000111112211211212111211122221112222112222221121112112221112222221211211211122111111111111111111111", "positions_angstrom": [[0.65, 7.372, 8.567], [7.923, 1.244, 8.796], [8.606, 9.774, 5.783], [9.332, 3.1, 10.083], [2.841, 10.656, 11.199], [7.559, 7.146, 9.905], [7.054, 9.508, 6.226], [4.655, 6.569, 12.856], [8.099, 2.815, 9.138], [6.878, 4.388, 11.374], [3.577, 5.791, 7.158], [8.492, 8.096, 13.725], [9.646, 9.429, 8.091], [1.666, 3.479, 5.231], [9.071, 7.686, 10.02], [0.365, 2.667, 7.329], [6.718, 0.507, 14.794], [3.132, 5.407, 11.14], [6.63, 6.561, 6.961], [2.725, 1.775, 6.852], [2.504, 6.864, 6.559], [7.392, 6.573, 8.406], [3.276, 2.846, 14.238], [0.696, 1.565, 11.047], [7.84, 0.472, 13.62], [6.426, 0.661, 8.533], [5.637, 0.459, 9.887], [9.064, 3.388, 13.466], [10.016, 9.482, 6.522], [9.395, 3.806, 5.458], [10.329, 3.574, 12.466], [7.762, 3.986, 12.667], [6.529, 8.373, 10.31], [0.58, 0.2, 6.34], [8.76, 9.697, 14.119], [1.262, 1.297, 7.342], [8.175, 3.65, 7.771], [7.003, 2.709, 5.532], [6.848, 3.297, 10.139], [7.263, 5.853, 10.864], [0.353, 3.848, 6.182], [1.536, 0.612, 8.771], [5.041, 6.431, 7.25], [5.49, 8.919, 12.837], [3.737, 4.37, 6.412], [4.092, 5.181, 12.394], [5.783, 1.675, 5.841], [3.136, 2.977, 5.847], [8.784, 1.77, 13.641], [4.432, 2.27, 5.114], [6.965, 3.067, 16.346], [7.929, 3.869, 6.185], [2.65, 4.52, 9.87], [1.454, 0.287, 10.365], [6.676, 9.743, 7.798], [6.801, 7.912, 6.056], [5.627, 1.62, 7.476], [6.175, 0.134, 5.399], [4.235, 8.291, 15.174], [0.434, 5.36, 6.799], [0.163, 8.031, 6.106], [10.246, 8.504, 9.29], [0.547, 9.41, 10.39], [7.241, 10.629, 12.132], [1.483, 9.637, 14.149], [0.928, 6.899, 7.012], [2.892, 5.455, 8.589], [7.207, 5.324, 6.074], [6.695, 9.086, 11.762], [0.175, 3.088, 10.95], [1.105, 4.159, 10.203], [5.297, 5.914, 15.216], [8.84, 10.6, 19.438], [1.484, 0.529, 21.467], [10.228, 8.634, 23.477], [3.085, 7.019, 19.927], [4.699, 6.175, 19.268], [3.231, 1.946, 21.95], [7.686, 4.732, 18.387], [4.219, 7.433, 17.635], [6.733, 0.576, 23.422], [1.861, 9.654, 17.412], [10.229, 7.194, 21.954], [10.144, 1.713, 19.762], [3.646, 9.949, 19.046], [8.253, 6.6, 18.884], [4.98, 8.309, 21.663], [0.22, 9.711, 19.428], [1.795, 0.493, 19.221], [3.3, 4.322, 13.532], [4.981, 9.782, 23.052], [8.492, 5.781, 21.468], [3.23, 0.577, 23.423], [8.477, 8.307, 21.666], [3.894, 9.371, 17.04], [4.179, 2.978, 15.629], [6.987, 6.936, 17.251], [6.727, 8.635, 23.48], [4.98, 3.06, 21.66], [6.732, 5.825, 23.422], [4.981, 4.532, 23.051], [1.391, 5.629, 19.359], [1.756, 1.84, 17.673], [10.233, 5.826, 23.427], [3.231, 5.827, 23.425], [3.231, 8.637, 23.478], [8.492, 0.529, 21.468], [1.483, 5.779, 21.468], [10.233, 0.575, 23.425], [6.541, 5.076, 16.595], [0.25, 4.376, 18.231], [8.481, 3.058, 21.665], [3.279, 1.815, 19.868], [10.246, 6.939, 19.742], [7.947, 8.129, 12.244], [1.48, 8.307, 21.667], [3.722, 0.373, 15.698], [3.496, 6.352, 16.089], [3.229, 7.197, 21.952], [6.728, 7.196, 21.954], [1.481, 9.782, 23.053], [4.89, 2.207, 17.938], [6.495, 7.01, 19.846], [9.308, 4.05, 14.914], [4.985, 0.533, 21.467], [10.233, 3.385, 23.475], [8.481, 9.781, 23.052], [6.729, 3.386, 23.476], [1.484, 3.058, 21.663], [1.483, 4.531, 23.052], [0.255, 8.264, 17.965], [3.233, 3.385, 23.477], [7.211, 7.686, 14.645], [3.203, 3.31, 17.68], [6.73, 1.948, 21.952], [9.509, 6.774, 17.196], [10.243, 9.03, 16.134], [8.484, 4.531, 23.052], [5.599, 1.606, 16.105], [7.001, 1.352, 19.722], [5.073, 0.829, 19.348], [10.232, 1.944, 21.951], [4.982, 5.782, 21.466], [2.44, 4.651, 16.4], [4.864, 4.932, 17.601], [8.962, 2.953, 18.128], [3.43, 3.145, 9.71], [9.847, 7.309, 14.018], [4.105, 1.788, 13.285], [4.552, 1.921, 10.99], [8.5, 8.75, 18.634], [0.297, 5.366, 16.007], [5.332, 4.198, 11.885], [1.618, 6.804, 17.761], [1.772, 6.966, 15.153], [3.104, 4.538, 19.257], [8.792, 0.723, 17.525], [1.802, 2.317, 14.566], [5.751, 10.303, 17.428], [7.755, 9.108, 16.537], [0.649, 8.251, 14.746], [1.017, 0.654, 15.779], [5.466, 7.451, 14.117], [3.532, 10.045, 13.447]]}, "notes_on_the_results": {"known_limit": "Where our DFT code holds a lanthanide's 4f shell in the core, it uses pslibrary's PAW files with an added f projector. That projector was set by agreement with VASP, so a repeat in VASP isn't wholly independent. "}, "run_times": ["melt and quench of 2 cells with the learned potential PET-MAD, 64 runs (164 atoms): 2,030 to 4,439 s each on 4 vCPUs (AMD EPYC, Intel Xeon).", "r²SCAN relaxation in our DFT code, 128 runs (164 atoms): 111 to 1,265 s each on 16 vCPUs (AMD EPYC, Intel Xeon).", "HSE06 single point in our DFT code, 4 runs (164 atoms): 467 to 897 s each on 16 vCPUs (AMD EPYC, Intel Xeon)."]}